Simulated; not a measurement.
{"formula": "Y2HfPt2", "space_group": "P4/mbm", "property": "orbital make-up of the electronic states", "method": {"name": "r²SCAN, with Löwdin's projections of the states", "program": "our DFT code", "known_error": "In our tests on 61 crystals, our DFT code and VASP agreed within 0.05 eV on a centre and 1 point on a share nine times in ten, but another choice of orbitals often changes a share by 10 to 60% of itself, and typically moves a centre by 0.1 eV, or by 0.3 for an early metal's d and 0.7 for a metal's p."}, "notes": ["Our DFT code projects the states on free atoms' orbitals, made orthogonal by Löwdin's method, and our own script averages over energy, so counts and shares are approximate.", "A shell's centre is the mean energy of the middle 80% of its filled states, over all its element's atoms, and its marks are the means around their 10% and 90% points. Its count includes its share of the bonds, so a formally empty shell has one too.", "Energies are from the Fermi level, and states are counted down to −12 eV, or −17 for Y 4d and Hf 5d. A shell may have gaps between its marks, so its centre is a mean and needn't be a level. Weight in a distant band can pull a mark far out, and the centre too.", "Densities of states are of both spins, and are converged to about 5%, except beside narrow peaks and in dips. Those at the Fermi level are averaged over about 0.1 eV, so beside a steep edge they take in its tail.", "The rest of the states lies in shells that aren't named, such as most elements' outer s, or in no orbital, as between the atoms. Most metals' empty p shells aren't projected on, so their neighbours' counts and shares take in part of that weight.", "The d shell of Y is wide enough to take in part of the neighbours' states, so its weight in the filled states and at the Fermi level can be too high.", "These states are calculated without spin–orbit coupling, which would split Hf 5d and Pt 5d."], "values": {"filled_shells": {"Y 4d": {"electrons_per_atom": 2.0, "centre_eV": -2.28, "lower_mark_eV": -4.9, "upper_mark_eV": -0.2}, "Hf 5d": {"electrons_per_atom": 2.9, "centre_eV": -2.35, "lower_mark_eV": -4.9, "upper_mark_eV": -0.3}, "Pt 5d": {"electrons_per_atom": 8.9, "centre_eV": -3.86, "lower_mark_eV": -4.8, "upper_mark_eV": -2.5}}, "states_at_the_fermi_level_per_eV_per_atom": 0.8, "mean_states_per_eV_per_atom_in_ranges_from_the_fermi_level": {"−1.5 to 0 eV": 0.56, "−0.3 to 0 eV": 0.89, "0 to 0.3 eV": 0.84, "0 to 1.5 eV": 0.87}, "shares_at_the_fermi_level_percent": {"Y 4d": 48, "Hf 5d": 24, "Pt 5d": 9, "the rest": 19}, "states_at_the_fermi_level_per_eV_per_atom_of_its_element": {"Y 4d": 0.96, "Hf 5d": 0.97, "Pt 5d": 0.17}}, "structure": {"cell": {"a": 7, "c": 4.585}, "sites": [["Y", "4g", 0.17, 0.67, 0], ["Hf", "2b", 0, 0, 0.5], ["Pt", "4h", 0.3597, 0.8597, 0.5]], "relaxed_in": "r²SCAN", "starting_structure": "a calculated one from the Alexandria database"}, "ground_state": {"method": "r²SCAN", "program": "our DFT code", "energy_above_hull_meV_per_atom": 97, "magnetic_order": "none"}, "notes_on_the_results": {"notes": ["Within 1.5 eV of the Fermi level the density of states, per eV and atom and averaged over about 0.1 eV, is highest (1.27) at +1.05 eV. Within 1.5 eV of the Fermi level it is lowest (0.16) at −1.35 eV."]}, "run_times": {"this_property": ["Our DFT code, r²SCAN single point with density of states (10 atoms, 200 k-points, 1,400-point k-mesh for the density of states): 39 s on 16 vCPUs (Intel Xeon)."]}}